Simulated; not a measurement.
{"formula": "Zr6Sn2C", "space_group": "Fm-3m", "property": "Mössbauer parameters", "of": {"nucleus": "119Sn"}, "method": {"name": "r²SCAN", "program": "dft", "known_error": "In our tests its isomer shifts missed 27 measured ones by 0.12 mm/s on average, and its splittings were typically a quarter off, and too large for tin(II)."}, "notes": ["The parameters are for atoms at rest. Velocities are for the γ ray of 23.87 keV.", "The isomer shift is against CaSnO₃ or SnO₂, from the density at the nucleus by a straight line that is fitted to the measured shifts of 27 sites. How well it ranks similar crystals hasn't been tested.", "The values leave out spin–orbit coupling."], "structure": {"cell": {"a": 9.037}, "sites": [["Zr", "24e", 0.2535, 0, 0], ["Sn", "8c", 0.25, 0.25, 0.25], ["C", "4a", 0, 0, 0]], "relaxed_in": "r²SCAN", "starting_structure": "a calculated one from the Alexandria database"}, "values": {"sites": {"Sn": {"isomer_shift_mm_per_s": 1.47, "quadrupole_splitting_mm_per_s": 0}}}, "ground_state": {"method": "r²SCAN", "program": "dft", "energy_above_hull_meV_per_atom": 95, "magnetic_order": "none"}, "notes_on_the_results": {"notes": ["By Löwdin's projections, Sn's valence shell holds 1.31 s and 3.22 p electrons. These counts move charge from anions to cations, so they compare only between sites with like neighbours, and to about 0.03 electron. In a few test crystals an s electron was worth about +3.6 mm/s of shift, and a p electron −0.4."]}, "run_times": {"this_property": ["r²SCAN single point with electric field gradients, 2 runs (9 atoms): 9 s (1,024 k-points) and 14 s (13×13×13 k-mesh) on 4 vCPUs (AMD EPYC).", "r²SCAN single point (9 atoms, 8×8×8 k-mesh): 10 s on 4 vCPUs (AMD EPYC).", "Together these used 2.2 vCPU-minutes."]}}